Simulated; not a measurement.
{"series": "The ions of FeHₙ(CO)2, in the gas", "what_changes": "the number of H ligands, n", "about": "These values are gathered from the members' own records, and the series may have further members that aren't given here. A pair of members is compared in the methods that have both. The methods disagree on it if two put it in opposite orders, each by more than any stated margin, and it's otherwise too close to tell if one is within that margin. Signs are counted likewise. A percentage is null where the mean size is within the margin. Agreement between methods doesn't show that they're right.", "quantities": [{"quantity": "the vertical ionisation energy, in eV", "methods_and_checks": ["Single points in PySCF, in a triple-zeta basis with diffuse functions (quadruple zeta for CCSD(T)), on ωB97X-D3(BJ) structures, with a shared spin–orbit shift and, unless the value is vertical, zero-point energy. A member may never have been made. The check that follows covers only the members that are marked as within it. On 24 measured vertical ionisation energies of transition metals' compounds (d⁰ and d¹⁰ halides and oxides, metallocenes and two carbonyls), ωB97M-V is off by a mean of 0.22 eV (2.3%), which passes the limit of 5% that was set beforehand, as do its trends."], "members": [{"member": "Fe(CO)2", "note": "CCSD(T) is unsure, since its triples move it by 0.60 eV for this value. In the reference determinant of CCSD(T), Fe(CO)2 is a mixture of spins (⟨S²⟩ is 2.26, against 2.00 for a pure triplet), which makes CCSD(T) and B2GP-PLYP-D3(BJ) less sure.", "ωB97M-V": 6.58, "PBE0-D3(BJ)": 6.55, "r²SCAN-D4": 6.66, "B2GP-PLYP-D3(BJ)": 6.94, "CCSD(T)": 6.75}, {"member": "FeH(CO)2", "note": "The methods disagree on the spin of FeH(CO)2: the doublet is lower in r²SCAN-D4 and B2GP-PLYP-D3(BJ), by up to 0.33 eV. The relaxed FeH(CO)2 is taken as the quartet in every method. In the reference determinant of B2GP-PLYP-D3(BJ), FeH(CO)2 is a mixture of spins (⟨S²⟩ is 4.09, against 3.75 for a pure quartet), which makes B2GP-PLYP-D3(BJ) less sure.", "ωB97M-V": 7.89, "PBE0-D3(BJ)": 8.01, "r²SCAN-D4": 8.23, "B2GP-PLYP-D3(BJ)": 7.89, "CCSD(T)": 7.81}, {"member": "FeH2(CO)2", "ωB97M-V": 8.97, "PBE0-D3(BJ)": 9.0, "r²SCAN-D4": 9.23, "B2GP-PLYP-D3(BJ)": 9.16, "CCSD(T)": 9.02}], "agreement": {"margin": 0.05, "all methods": {"on_each_member's_sign": {"agree": 3, "disagree": 0}, "on_each_pair's_order": {"agree": 3, "disagree": 0}}, "PBE0-D3(BJ) against ωB97M-V": {"on_each_member's_sign": {"agree": 3, "disagree": 0}, "on_each_pair's_order": {"agree": 3, "disagree": 0}, "mean_difference": 0.04, "mean_absolute_difference_as_percent_of_the_mean_size": 0.8, "mean_absolute_difference_in_changes_between_members_as_percent_of_their_mean_size": 6.3}, "r²SCAN-D4 against ωB97M-V": {"on_each_member's_sign": {"agree": 3, "disagree": 0}, "on_each_pair's_order": {"agree": 3, "disagree": 0}, "mean_difference": 0.227, "mean_absolute_difference_as_percent_of_the_mean_size": 2.9, "mean_absolute_difference_in_changes_between_members_as_percent_of_their_mean_size": 10.9}, "B2GP-PLYP-D3(BJ) against ωB97M-V": {"on_each_member's_sign": {"agree": 3, "disagree": 0}, "on_each_pair's_order": {"agree": 3, "disagree": 0}, "mean_difference": 0.183, "mean_absolute_difference_as_percent_of_the_mean_size": 2.3, "mean_absolute_difference_in_changes_between_members_as_percent_of_their_mean_size": 15.1}, "CCSD(T) against ωB97M-V": {"on_each_member's_sign": {"agree": 3, "disagree": 0}, "on_each_pair's_order": {"agree": 3, "disagree": 0}, "mean_difference": 0.0467, "mean_absolute_difference_as_percent_of_the_mean_size": 1.3, "mean_absolute_difference_in_changes_between_members_as_percent_of_their_mean_size": 10.5}}}, {"quantity": "the adiabatic ionisation energy, in eV", "methods_and_checks": ["Single points in PySCF, in a triple-zeta basis with diffuse functions (quadruple zeta for CCSD(T)), on ωB97X-D3(BJ) structures, with a shared spin–orbit shift and, unless the value is vertical, zero-point energy. A member may never have been made. Each ion has the lowest form that any start reached. Other isomers weren't searched for, and may lie lower. The check that follows covers only the members that are marked as within it. On 23 measured adiabatic ionisation energies of transition metals' compounds (small oxides, carbonyls, Cp compounds and three monofluorides), ωB97M-V is off by a mean of 0.22 eV (2.9%), which passes the limit of 5% that was set beforehand, as do its trends."], "members": [{"member": "Fe(CO)2", "note": "It's within the check. ωB97M-V is 0.37 eV from CCSD(T) for this value, so the main value is unsure. CCSD(T) is unsure, since its triples move it by 0.73 eV for this value. Its own record has more doubts.", "ωB97M-V": 6.28, "PBE0-D3(BJ)": 6.41, "r²SCAN-D4": 6.64, "B2GP-PLYP-D3(BJ)": 6.83, "CCSD(T)": 6.65}, {"member": "FeH(CO)2", "note": "The methods disagree on the spin of FeH(CO)2: the doublet is lower in r²SCAN-D4 and B2GP-PLYP-D3(BJ), by up to 0.33 eV. The relaxed FeH(CO)2 is taken as the quartet in every method. In the reference determinant of B2GP-PLYP-D3(BJ), FeH(CO)2 is a mixture of spins (⟨S²⟩ is 4.09, against 3.75 for a pure quartet), which makes B2GP-PLYP-D3(BJ) less sure. Its own record has more doubts.", "ωB97M-V": 7.32, "PBE0-D3(BJ)": 7.45, "r²SCAN-D4": 7.54, "B2GP-PLYP-D3(BJ)": 7.17, "CCSD(T)": 7.27}, {"member": "FeH2(CO)2", "note": "FeH2(CO)2⁺ has 2 stretched or broken Fe–H bonds (3.48, 3.97 Å), 1 stretched or broken Fe–C bond (3.08 Å), 1 new Fe–O contact at a bonding distance (1.97 Å) and 2 new C–H contacts at a bonding distance (1.10 Å). So this value isn't comparable with an intact ion's.", "ωB97M-V": 6.57, "PBE0-D3(BJ)": 6.57, "r²SCAN-D4": 7.15, "B2GP-PLYP-D3(BJ)": 6.56, "CCSD(T)": 6.87}], "agreement": {"margin": 0.05, "all methods": {"on_each_member's_sign": {"agree": 3, "disagree": 0}, "on_each_pair's_order": {"agree": 2, "disagree": 1}}, "PBE0-D3(BJ) against ωB97M-V": {"on_each_member's_sign": {"agree": 3, "disagree": 0}, "on_each_pair's_order": {"agree": 3, "disagree": 0}, "mean_difference": 0.0867, "mean_absolute_difference_as_percent_of_the_mean_size": 1.3, "mean_absolute_difference_in_changes_between_members_as_percent_of_their_mean_size": 12.5}, "r²SCAN-D4 against ωB97M-V": {"on_each_member's_sign": {"agree": 3, "disagree": 0}, "on_each_pair's_order": {"agree": 3, "disagree": 0}, "mean_difference": 0.387, "mean_absolute_difference_as_percent_of_the_mean_size": 5.8, "mean_absolute_difference_in_changes_between_members_as_percent_of_their_mean_size": 34.6}, "B2GP-PLYP-D3(BJ) against ωB97M-V": {"on_each_member's_sign": {"agree": 3, "disagree": 0}, "on_each_pair's_order": {"agree": 2, "disagree": 1}, "mean_difference": 0.13, "mean_absolute_difference_as_percent_of_the_mean_size": 3.5, "mean_absolute_difference_in_changes_between_members_as_percent_of_their_mean_size": 67.3}, "CCSD(T) against ωB97M-V": {"on_each_member's_sign": {"agree": 3, "disagree": 0}, "on_each_pair's_order": {"agree": 3, "disagree": 0}, "mean_difference": 0.207, "mean_absolute_difference_as_percent_of_the_mean_size": 3.6, "mean_absolute_difference_in_changes_between_members_as_percent_of_their_mean_size": 40.4}}}, {"quantity": "the adiabatic electron affinity, in eV", "methods_and_checks": ["Single points in PySCF, in a triple-zeta basis with diffuse functions (quadruple zeta for CCSD(T)), on ωB97X-D3(BJ) structures, with a shared spin–orbit shift and, unless the value is vertical, zero-point energy. A member may never have been made. Each ion has the lowest form that any start reached. Other isomers weren't searched for, and may lie lower. The check that follows covers only the members that are marked as within it. On 36 measured adiabatic electron affinities of transition metals' compounds (mostly oxides and carbonyls, with only two halides), ωB97M-V is off by a mean of 0.20 eV (9.8%), which passes the limit of 12% that was set beforehand, as do its trends."], "members": [{"member": "Fe(CO)2", "note": "The methods disagree on the spin of Fe(CO)2⁻: the quartet is lower in r²SCAN-D4, by up to 0.31 eV. The relaxed Fe(CO)2⁻ is taken as the doublet in every method. The double hybrid lies 0.72 eV outside the other functionals' range for this value. Either side may be wrong, as where one determinant describes a species badly. Its own record has more doubts.", "ωB97M-V": 0.87, "PBE0-D3(BJ)": 1.03, "B2GP-PLYP-D3(BJ)": 0.15, "CCSD(T)": 0.84}, {"member": "FeH(CO)2", "note": "The methods disagree on the spin of FeH(CO)2: the doublet is lower in r²SCAN-D4 and B2GP-PLYP-D3(BJ), by up to 0.33 eV. The relaxed FeH(CO)2 is taken as the quartet in every method. ωB97M-V is 0.38 eV from CCSD(T) for this value, so the main value is unsure. Its own record has more doubts.", "ωB97M-V": 1.48, "PBE0-D3(BJ)": 1.71, "r²SCAN-D4": 2.19, "B2GP-PLYP-D3(BJ)": 1.61, "CCSD(T)": 1.87}, {"member": "FeH2(CO)2", "note": "ωB97M-V is 0.36 eV from CCSD(T) for this value, so the main value is unsure. In ωB97M-V, FeH2(CO)2⁻ is a mixture of spins (⟨S²⟩ is 0.94, against 0.75 for a pure doublet), and no energy is corrected for that.", "ωB97M-V": 1.43, "PBE0-D3(BJ)": 1.6, "r²SCAN-D4": 2.14, "B2GP-PLYP-D3(BJ)": 1.58, "CCSD(T)": 1.8}]}, {"quantity": "the peak of the total cross section for ionisation by electrons, in Å²", "methods_and_checks": ["The binary-encounter-Bethe (BEB) model, on PySCF's Hartree–Fock orbitals with its threshold moved to DFT's ionisation energy, or on G₀W₀'s levels from ωB97X-D3(BJ). Both have core potentials beyond Ne. On 1 measured peak cross section of a transition metal's compound, BEB on Hartree–Fock's levels is off by 0.30 Å² (2.0%), but that is too few to judge."], "members": [{"member": "Fe(CO)2", "note": "In the reference determinant of CCSD(T), Fe(CO)2 is a mixture of spins (⟨S²⟩ is 2.26, against 2.00 for a pure triplet), which makes CCSD(T) and B2GP-PLYP-D3(BJ) less sure.", "BEB on Hartree–Fock's levels": 8.49, "BEB on G₀W₀'s levels": 10.9}, {"member": "FeH(CO)2", "note": "Hartree–Fock's electronic state is only partly like DFT's, so the sum on its levels is rougher than usual. The methods disagree on the spin of FeH(CO)2: the doublet is lower in r²SCAN-D4 and B2GP-PLYP-D3(BJ), by up to 0.33 eV. The relaxed FeH(CO)2 is taken as the quartet in every method. Its own record has more doubts.", "BEB on Hartree–Fock's levels": 8.4, "BEB on G₀W₀'s levels": 10.5}, {"member": "FeH2(CO)2", "BEB on Hartree–Fock's levels": 9.04, "BEB on G₀W₀'s levels": 10.8}], "agreement": {"BEB on G₀W₀'s levels against BEB on Hartree–Fock's levels": {"on_each_member's_sign": {"agree": 3, "disagree": 0}, "on_each_pair's_order": {"agree": 2, "disagree": 1}, "mean_difference": 2.09, "mean_absolute_difference_as_percent_of_the_mean_size": 24.2, "mean_absolute_difference_in_changes_between_members_as_percent_of_their_mean_size": 101.6}}}, {"quantity": "the mean static electronic polarisability, in Å³", "methods_and_checks": ["ωB97M-V without its VV10 term, in PySCF, with all electrons in x2c-TZVPPall and diffuse functions. The polarisability is the electronic part alone, from the dipole in small static fields. The check that follows covers only the members that are marked as within it. On 16 measured polarisabilities (of hydrides, halides, three metallocenes and OsO4), ωB97M-V is off by a mean of 0.31 Å³ (3.6%), which passes the limit of 6% that was set beforehand, as do its trends."], "members": [{"member": "Fe(CO)2", "note": "In the reference determinant of CCSD(T), Fe(CO)2 is a mixture of spins (⟨S²⟩ is 2.26, against 2.00 for a pure triplet), which makes CCSD(T) and B2GP-PLYP-D3(BJ) less sure.", "ωB97M-V": 13.8}, {"member": "FeH(CO)2", "note": "The methods disagree on the spin of FeH(CO)2: the doublet is lower in r²SCAN-D4 and B2GP-PLYP-D3(BJ), by up to 0.33 eV. The relaxed FeH(CO)2 is taken as the quartet in every method. In the reference determinant of B2GP-PLYP-D3(BJ), FeH(CO)2 is a mixture of spins (⟨S²⟩ is 4.09, against 3.75 for a pure quartet), which makes B2GP-PLYP-D3(BJ) less sure.", "ωB97M-V": 10.6}, {"member": "FeH2(CO)2", "ωB97M-V": 9.56}]}]}